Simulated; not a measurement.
{"subject": "A step of wet etching: the Ge–Ge bond of Ge(SiH₃)₂(OH)–GeH₃, attacked in water by F⁻, with 3 further water molecules", "context": "The cluster is a free molecule that stands for one site of SiGe, with no lattice to hold it. The etchant is met in ammonium fluoride and buffered HF. Clusters and etchants are crossed systematically, so this needn't be a workable etch, and one step's rate isn't a film's etch rate.", "cluster_smiles": "[OH][Ge:1]([SiH3])([SiH3])[GeH3:2]", "etchant_smiles": "[F-:3]", "numbered_atoms": "1 is the centre, 2 leaves it, and 3 or an atom like it attacks. Protons on N, O, S and halogens are free to move, so the names are of the starting forms.", "total_charge": -1, "method": {"search": "A learned potential (OrbMol-v2), with a correction for the solvent that we fitted to DFT, searched at random for the complexes, intermediates and saddles, with protons passing directly or by way of the other molecules. It kept only paths on which the named etchant breaks the named bond, though a water may bind the centre too, and which leave the cluster's other bonds whole. So an attack by another of the molecules, on another bond or on a capping group may be faster. Most of that search ran on a quicker network that we taught to copy the potential, which then refined the lowest. All structures are closed shells, so no path by way of radicals, or of the solid's own electrons and holes, was searched.", "structures_and_vibrations": "B3LYP-D4 in PySCF, in a C-PCM continuum of water with SMD's radii (but at least 2 Å for metals), then converged the lowest candidates, followed each saddle downhill to both its ends by relaxations in short steps, and gave the vibrations, by differences of its forces. Its basis is def2-SVP on H to F, and def2-TZVP on heavier atoms without the main groups' f functions, with diffuse functions on N, chalcogens and halogens. Every structure, vibration and energy here is from DFT or beyond. ", "energies": "Final energies are single points by PySCF, in the def2-TZVPD basis with density fitting, in SMD's continuum of water at 25 °C, with SMD18's radii for Br and I and at least 2 Å for each metal. Elements past Kr have def2's scalar-relativistic core potentials, and there is no other relativity, no spin–orbit coupling and no counterpoise correction. The second continuum is C-PCM, with 1.2 times the van der Waals radii (1.32 Å for H, and at least 2.4 Å for metals) and no surface tensions. The values in a vacuum are on the same structures. There most ions with two or more negative charges don't bind their last electrons, which only the basis holds in. CCSD(T) is a composite estimate of its basis limit in a vacuum, with ωB97M-V's solvation energy added: Hartree–Fock in quadruple zeta, MP2's correlation extrapolated from triple and quadruple zeta (both by PySCF), and Psi4's DLPNO-CCSD(T) less its local MP2 in triple zeta, with its normal cut-offs, but for a tight one on pairs and looser ones on triples. The bases are jun-cc-pV(n+d)Z for H, B to F and Al to Cl, cc-pwCVnZ for the d block, and aug-cc-pwCVnZ less its highest diffuse shell for the heavier p block, with core potentials from Cu on. The d block's outer cores and the heavier p block's d shells are correlated, and other cores are frozen. On 14 small reactions of ours, the local approximation was 0.014 eV (0.6% of their mean size) from canonical CCSD(T) on average, and at most 0.04 eV (3%), and bound every complex a little too weakly.", "charges_and_bond_orders": "Charges, Wiberg's bond orders (both in intrinsic atomic orbitals) and frontier levels are ωB97M-V's in SMD. Atoms are numbered by their lines in that point's own structure, and angles are in degrees.", "free_energies": "A free energy adds to each method's energy the zero-point and thermal terms of a rigid rotor and harmonic oscillator, with Grimme's free-rotor entropy for soft modes, at 1 mol/L. Each state is the lowest arrangement that was found for it, with no symmetry number or entropy of conformers, so values are for one bond. Changes of conformer and of hydrogen bonds, the moves of protons away from an intermediate's centre or within the reactants' and products' complexes, and a metal's uptake of water are all taken to be fast.", "barriers_and_rates": "The barrier is the largest rise in free energy along the path, from the separate reactants, their complex, or any intermediate that is reached before that rise's top. B3LYP-D4, with estimated thermal terms, judges which minima off the path are so reached. But where such a minimum seemed deep enough to raise the barrier, and its way in lay within about 30 kJ/mol of that top, ωB97M-V at 25 °C settles it for all methods. Every method's barrier is along the path that is lowest by ωB97M-V, which needn't be its own lowest. Rates are Eyring's, with no tunnelling or recrossing. The continuum is that of pure water at 25 °C at every temperature, which is a rough stand-in for a hot or concentrated bath, and its own entropy is counted in the energy. Bringing molecules together costs a gas's entropy here, so a barrier from the separate reactants probably grows too fast with temperature, by roughly 15 kJ/mol in 100 K, and these rates give no reliable activation energy."}, "known_errors": "These calculations missed their check against measurements, in every method. On 31 measured rates of molecules in water, ωB97M-V's barriers are 13 kJ/mol (17%) off on average, which is over a hundredfold in rate. It orders 49 of 53 clearly different pairs of molecules' rates rightly, but its differences are about as far off as the measured ones are large. Against 19 etch rates of Si, Ge and their compounds, each taken as one site's barrier, it's 27 kJ/mol (30%) off, and orders only 16 of 21 clear pairs rightly, so it doesn't predict selectivities. Its 22 activation energies are 30 kJ/mol (51%) too low on average. No molecule tested an oxidation, fluoride's attack on Si, or any bond of Si or Ge but Si–O, and nothing tested HfO₂, ZrO₂, a low-k film or any III–V compound but AlN. For bonds of Ge, ωB97M-V rightly makes SiGe slower than Si in TMAH, but with a barrier 40 kJ/mol (46%) too high. That of Ge in H₂O₂ is 57 (83%) too high, which wrongly makes it slower than Si there, though it really etches far faster. In our own tests, three new searches in place of the one, with an earlier and less thorough way of following them up, moved 102 barriers by 4 kJ/mol (6%) on average, 13 of them by over 10, and by at most 26. Converging and vibrating the structures again in a triple-zeta basis on every atom moved 21 smaller cases' barriers by 1.2 kJ/mol (1.4%) on average, and by at most 4. The forces leave out the grid's response. Adding it, on a finer grid, moved 34 structures' free energies by 0.3 kJ/mol on average (0.4% of a typical barrier), and by at most 3.", "separate_reactants": {"about": "The zero of every level is the cluster alone at 1 mol/L, and the etchant together with its waters at 1 mol/L, each in the continuum.", "cluster": {"centre": "Ge2", "centre's_charge": 0.37, "centre's_neighbours": [{"atoms": "Ge2–Ge5", "group": "GeH₃, which leaves", "length_ang": 2.45, "bond_order": 0.95, "charge": 0.27}, {"atoms": "Ge2–O1", "group": "OH", "length_ang": 1.852, "bond_order": 0.73, "charge": -0.89, "hydrogen_bonds_accepted": 0, "angle_from_the_leaving_atom": 108}, {"atoms": "Ge2–Si3", "group": "SiH₃", "length_ang": 2.397, "bond_order": 0.97, "charge": 0.44, "angle_from_the_leaving_atom": 113}, {"atoms": "Ge2–Si4", "group": "SiH₃", "length_ang": 2.404, "bond_order": 0.96, "charge": 0.42, "angle_from_the_leaving_atom": 113}], "highest_filled_eV": -9.115, "lowest_empty_eV": 0.834}, "etchant_with_its_waters": {"molecules": "F⁻ + 3 H₂O", "highest_filled_eV": -11.043, "imaginary_modes_counted_as_real_per_cm": ["44i"]}}, "mechanism": "direct: no adduct of the new group was found to lie on the path", "lowest_path_found": [{"point": "the reactants' complex", "molecules": "Ge₂Si₂H₁₀O + F⁻ + 3 H₂O", "free_energy_at_25_C_kJ_per_mol": {"ωB97M-V": 26.6, "PBE0-D3(BJ)": 24.1, "r²SCAN-D4": 21.0, "LC-ωPBE-D3(BJ)": 28.8, "ωB97M-V in C-PCM": 28.3}, "energy_without_thermal_terms_by_ωB97M-V_kJ_per_mol": -43.8, "centre": "Ge2", "centre's_charge": 0.36, "centre's_neighbours": [{"atoms": "Ge2–Ge5", "group": "GeH₃, which leaves", "length_ang": 2.452, "bond_order": 0.95, "charge": 0.25}, {"atoms": "Ge2–O1", "group": "OH", "length_ang": 1.838, "bond_order": 0.75, "charge": -0.87, "hydrogen_bonds_accepted": 1, "angle_from_the_leaving_atom": 109}, {"atoms": "Ge2–Si3", "group": "SiH₃", "length_ang": 2.398, "bond_order": 0.97, "charge": 0.43, "angle_from_the_leaving_atom": 111}, {"atoms": "Ge2–Si4", "group": "SiH₃", "length_ang": 2.403, "bond_order": 0.96, "charge": 0.42, "angle_from_the_leaving_atom": 113}]}, {"point": "held point 1", "what": "No lower saddle was found for this part, in which Ge2–F6 forms and Ge2–Ge5 breaks. In its place this is the structure relaxed with Ge2–Ge5 held apart, from which DFT falls to the bonded side when it's let go.", "force_left_on_that_bond_eV_per_ang": 0.14, "free_energy_at_25_C_kJ_per_mol": {"ωB97M-V": 118.5, "PBE0-D3(BJ)": 127.8, "r²SCAN-D4": 119.8, "LC-ωPBE-D3(BJ)": 145.3, "ωB97M-V in C-PCM": 110.2}, "energy_without_thermal_terms_by_ωB97M-V_kJ_per_mol": 50.4, "centre": "Ge2", "centre's_charge": 0.89, "centre's_neighbours": [{"atoms": "Ge2–Ge5", "group": "GeH₃, which leaves", "length_ang": 4.395, "bond_order": 0, "charge": -0.44}, {"atoms": "Ge2–O1", "group": "OH", "length_ang": 1.81, "bond_order": 0.79, "charge": -0.86, "hydrogen_bonds_accepted": 1, "angle_from_the_leaving_atom": 99}, {"atoms": "Ge2–Si3", "group": "SiH₃", "length_ang": 2.41, "bond_order": 0.94, "charge": 0.41, "angle_from_the_leaving_atom": 74}, {"atoms": "Ge2–Si4", "group": "SiH₃", "length_ang": 2.404, "bond_order": 0.95, "charge": 0.42, "angle_from_the_leaving_atom": 63}, {"atoms": "Ge2–F6", "group": "F", "length_ang": 1.824, "bond_order": 0.57, "charge": -0.61, "hydrogen_bonds_accepted": 0, "angle_from_the_leaving_atom": 158}]}, {"point": "intermediate 1", "what": "an intermediate with the bond broken and a new group on the centre", "molecules": "GeSi₂H₇OF + GeH₃⁻ + 3 H₂O", "free_energy_at_25_C_kJ_per_mol": {"ωB97M-V": 109.1, "PBE0-D3(BJ)": 115.4, "r²SCAN-D4": 108.0, "LC-ωPBE-D3(BJ)": 132.4, "ωB97M-V in C-PCM": 96.6}, "energy_without_thermal_terms_by_ωB97M-V_kJ_per_mol": 41.1, "centre": "Ge2", "centre's_charge": 0.87, "centre's_neighbours": [{"atoms": "Ge2–Ge5", "group": "GeH₃, which leaves", "length_ang": 3.678, "bond_order": 0.08, "charge": -0.4}, {"atoms": "Ge2–O1", "group": "OH", "length_ang": 1.817, "bond_order": 0.78, "charge": -0.86, "hydrogen_bonds_accepted": 1, "angle_from_the_leaving_atom": 104}, {"atoms": "Ge2–Si3", "group": "SiH₃", "length_ang": 2.403, "bond_order": 0.94, "charge": 0.41, "angle_from_the_leaving_atom": 72}, {"atoms": "Ge2–Si4", "group": "SiH₃", "length_ang": 2.396, "bond_order": 0.95, "charge": 0.43, "angle_from_the_leaving_atom": 69}, {"atoms": "Ge2–F6", "group": "F", "length_ang": 1.845, "bond_order": 0.54, "charge": -0.63, "hydrogen_bonds_accepted": 0, "angle_from_the_leaving_atom": 157}]}, {"point": "saddle 1", "what": "Between the two ends of its descents, H10 moves from O1 to Ge5.", "unstable_mode_per_cm": "1391i", "that_mode_mostly_changes": ["O1–H10", "Ge5–H10"], "free_energy_at_25_C_kJ_per_mol": {"ωB97M-V": 131.3, "PBE0-D3(BJ)": 130.8, "r²SCAN-D4": 113.4, "LC-ωPBE-D3(BJ)": 145.5, "ωB97M-V in C-PCM": 119.3}, "energy_without_thermal_terms_by_ωB97M-V_kJ_per_mol": 87.0, "centre": "Ge2", "centre's_charge": 0.87, "centre's_neighbours": [{"atoms": "Ge2–Ge5", "group": "GeH₄, which leaves", "length_ang": 4.121, "bond_order": 0, "charge": -0.08}, {"atoms": "Ge2–O1", "group": "O", "length_ang": 1.772, "bond_order": 0.89, "charge": -0.89, "hydrogen_bonds_accepted": 3, "angle_from_the_leaving_atom": 44}, {"atoms": "Ge2–Si3", "group": "SiH₃", "length_ang": 2.406, "bond_order": 0.94, "charge": 0.42, "angle_from_the_leaving_atom": 147}, {"atoms": "Ge2–Si4", "group": "SiH₃", "length_ang": 2.41, "bond_order": 0.93, "charge": 0.4, "angle_from_the_leaving_atom": 69}, {"atoms": "Ge2–F6", "group": "F", "length_ang": 1.849, "bond_order": 0.53, "charge": -0.6, "hydrogen_bonds_accepted": 1, "angle_from_the_leaving_atom": 104}], "other_changing_bonds": [{"atoms": "O1–H10", "length_ang": 1.292, "bond_order": 0.35}, {"atoms": "Ge5–H10", "length_ang": 1.803, "bond_order": 0.59}], "other_imaginary_modes_counted_as_real_per_cm": ["5i"]}, {"point": "the products' complex", "molecules": "GeSi₂H₈O₂F⁻ + GeH₄ + 2 H₂O", "free_energy_at_25_C_kJ_per_mol": {"ωB97M-V": 36.4, "PBE0-D3(BJ)": 57.9, "r²SCAN-D4": 42.7, "LC-ωPBE-D3(BJ)": 45.5, "ωB97M-V in C-PCM": 41.0}, "energy_without_thermal_terms_by_ωB97M-V_kJ_per_mol": -21.6, "centre": "Ge2", "centre's_charge": 0.89, "centre's_neighbours": [{"atoms": "Ge2–Ge5", "group": "GeH₄, which leaves", "length_ang": 4.604, "bond_order": 0, "charge": 0.4}, {"atoms": "Ge2–O1", "group": "OH", "length_ang": 1.84, "bond_order": 0.7, "charge": -0.9, "hydrogen_bonds_accepted": 0}, {"atoms": "Ge2–Si3", "group": "SiH₃", "length_ang": 2.395, "bond_order": 0.93, "charge": 0.39}, {"atoms": "Ge2–Si4", "group": "SiH₃", "length_ang": 2.39, "bond_order": 0.94, "charge": 0.4}, {"atoms": "Ge2–F6", "group": "F", "length_ang": 2.225, "bond_order": 0.22, "charge": -0.7, "hydrogen_bonds_accepted": 1}, {"atoms": "Ge2–O9", "group": "OH", "length_ang": 1.904, "bond_order": 0.6, "charge": -0.88, "hydrogen_bonds_accepted": 1}]}], "barrier": {"at_25_C_kJ_per_mol": {"ωB97M-V": 131.3, "PBE0-D3(BJ)": 130.8, "r²SCAN-D4": 119.8, "LC-ωPBE-D3(BJ)": 145.5, "ωB97M-V in C-PCM": 119.3}, "range_over_the_methods_kJ_per_mol": 26.2, "that_range_as_percent_of_ωB97M-V's_barrier": 20, "by_ωB97M-V_it_runs": "from the separate reactants to saddle 1", "its_parts_by_ωB97M-V_kJ_per_mol": {"energy_in_a_vacuum": 0.8, "the_continuum": 86.2, "zero_point_energy": -8.9, "thermal_enthalpy": -0.2, "minus_T_times_entropy": 53.4}, "the_same_rise_by_the_structures'_B3LYP-D4_kJ_per_mol": 133.9}, "rates": [{"celsius": 25, "barrier_by_ωB97M-V_kJ_per_mol": 131.3, "log10_of_the_rate_per_second_with_1_mol_per_L_of_etchant": {"ωB97M-V": -10.2, "PBE0-D3(BJ)": -10.1, "r²SCAN-D4": -8.2, "LC-ωPBE-D3(BJ)": -12.7, "ωB97M-V in C-PCM": -8.1}, "log10_of_the_dilute_rate_constant_from_the_separate_reactants_by_ωB97M-V_L_per_mol_s": -10.2}, {"celsius": 80, "barrier_by_ωB97M-V_kJ_per_mol": 141.1, "log10_of_the_rate_per_second_with_1_mol_per_L_of_etchant": {"ωB97M-V": -8.0, "PBE0-D3(BJ)": -7.9, "r²SCAN-D4": -6.5, "LC-ωPBE-D3(BJ)": -10.3, "ωB97M-V in C-PCM": -6.2}}], "net_reaction": {"about": "That bond's reaction with the neutral reagent, between separate molecules in the continuum with no explicit water, each at 1 mol/L but for water, which is pure. Against eight measured equilibria, ωB97M-V's net reactions are 28 kJ/mol (109%) too favourable for the four in which HF replaces a borate's OH, and 6 (47%) off on average for the rest. Against the NBS tables (Wagman et al., J. Phys. Chem. Ref. Data 11, Suppl. 2, 1982), ωB97M-V in SMD hydrates a lone HF 14 kJ/mol (43%) too weakly, and a water 4 kJ/mol (16%) too strongly, which by itself makes the side with HF too high.", "smiles": "F + [OH][Ge]([SiH3])([SiH3])[GeH3] >> [GeH4] + [OH][Ge]([F])([SiH3])[SiH3]", "free_energy_at_25_C_kJ_per_mol": {"ωB97M-V": -40.1, "PBE0-D3(BJ)": -23.9, "r²SCAN-D4": -39.2, "LC-ωPBE-D3(BJ)": -33.3, "CCSD(T)": -28.7, "ωB97M-V in C-PCM": -41.6}, "energy_without_thermal_terms_by_ωB97M-V_kJ_per_mol": -31.0}, "other_saddles_or_held_points": {"about": "These are the structures' own B3LYP-D4 energies, with no thermal terms, above the reactants' complex. None is on the paths above.", "list": [{"between": ["the reactants' complex", "an adduct"], "is_a_saddle": false, "energy_kJ_per_mol": 39.0, "changing_bonds_ang": ["Ge–F 3.37"]}, {"between": ["the reactants' complex", "an adduct"], "is_a_saddle": true, "energy_kJ_per_mol": 94.9, "changing_bonds_ang": ["Ge–O 2.57", "F–H 1.02", "O–H 1.29", "O–H 1.40", "O–H 1.03", "O–H 1.15", "O–H 1.54"]}, {"between": ["intermediate 1", "a side reaction's product"], "is_a_saddle": false, "energy_kJ_per_mol": 109.5, "changing_bonds_ang": ["Ge–Ge 4.39"]}, {"between": ["intermediate 1", "an adduct"], "is_a_saddle": false, "energy_kJ_per_mol": 120.9, "changing_bonds_ang": ["Ge–Ge 4.40"]}]}, "starts_in_the_search": 8516, "series": ["Ge(OH)–GeH₃, with SiH₃ or GeH₃ on the centre, in which what changes is the number of GeH₃ groups on the centre", "Ge(SiH₃)₂(OH)–GeH₃ with each etchant"], "structures_ang": {"the separate cluster": ["O 1.771 1.108 -0.641", "Ge 0.287 0.141 -0.099", "Si 0.921 -2.104 -0.653", "Si 0.048 0.493 2.266", "Ge -1.637 0.952 -1.382", "H 1.632 2.059 -0.512", "H 2.165 -2.480 0.067", "H -0.170 -3.029 -0.253", "H 1.152 -2.228 -2.116", "H 1.267 0.031 2.982", "H -0.153 1.938 2.547", "H -1.126 -0.265 2.771", "H -2.907 0.175 -0.982", "H -1.387 0.758 -2.891", "H -1.862 2.452 -1.104"], "the reactants' complex": ["O 0.025 1.160 -1.084", "Ge 0.799 -0.480 -0.780", "Si 0.764 -1.484 -2.957", "Si 3.038 -0.103 0.007", "Ge -0.585 -1.741 0.802", "F -0.545 2.395 1.110", "O 0.690 1.416 3.172", "O -2.898 1.326 1.297", "O -2.708 0.806 -1.484", "H -0.146 1.650 -0.227", "H 1.379 -2.835 -2.894", "H -0.635 -1.613 -3.439", "H 1.529 -0.654 -3.925", "H 3.727 -1.410 0.184", "H 3.793 0.704 -0.988", "H 3.036 0.618 1.305", "H 0.123 -3.065 1.158", "H -1.954 -2.071 0.174", "H -0.825 -0.951 2.104", "H 0.577 0.458 3.092", "H 0.223 1.786 2.372", "H -2.758 0.485 1.756", "H -1.991 1.749 1.264", "H -1.729 0.914 -1.484", "H -2.929 0.940 -0.537"], "held point 1": ["O 0.219 1.951 -0.004", "Ge -0.565 1.099 -1.395", "Si 0.849 -0.671 -2.219", "Si -2.898 0.942 -0.835", "Ge -1.873 -2.549 0.679", "F -0.497 2.365 -2.706", "O 0.173 0.288 2.254", "O 2.730 -0.474 1.646", "O 2.920 1.693 -0.012", "H 1.211 1.919 -0.062", "H 1.924 -0.048 -3.034", "H 0.042 -1.584 -3.063", "H 1.437 -1.398 -1.073", "H -3.502 2.278 -1.083", "H -3.545 -0.067 -1.704", "H -3.040 0.585 0.594", "H -3.445 -2.706 0.972", "H -1.616 -1.767 2.068", "H -1.502 -3.978 1.317", "H -0.473 -0.428 2.091", "H 3.271 -0.407 2.448", "H 1.805 -0.268 1.940", "H 2.967 0.880 0.553", "H 3.326 1.447 -0.857", "H 0.081 0.898 1.485"], "intermediate 1": ["O 0.365 1.946 0.012", "Ge -0.526 0.971 -1.236", "Si 0.745 -0.954 -1.911", "Si -2.854 1.190 -0.716", "Ge -1.735 -1.945 0.652", "F -0.327 2.076 -2.699", "O 0.109 0.453 2.337", "O 2.643 -0.524 1.881", "O 3.013 1.308 -0.128", "H 1.346 1.812 -0.062", "H 1.724 -0.515 -2.941", "H -0.166 -1.957 -2.509", "H 1.472 -1.530 -0.758", "H -3.369 2.388 -1.437", "H -3.599 -0.003 -1.177", "H -3.024 1.398 0.741", "H -2.263 -2.685 -0.657", "H -3.105 -2.093 1.463", "H -1.042 -3.240 1.287", "H -0.453 -0.230 1.904", "H 1.721 -0.235 2.104", "H 2.531 -1.387 1.454", "H 3.630 1.990 0.174", "H 2.984 0.639 0.603", "H 0.180 1.128 1.621"], "saddle 1": ["O 0.161 -0.583 -0.325", "Ge -1.265 0.342 0.178", "Si -3.240 -1.024 0.037", "Si -1.175 2.631 -0.572", "Ge 2.459 1.214 -1.357", "F -1.052 0.546 2.004", "O 1.523 0.283 3.087", "O -0.373 -2.891 -1.629", "O 1.771 -1.919 1.370", "H 1.114 0.168 -0.767", "H -3.558 -1.264 -1.391", "H -2.979 -2.313 0.725", "H -4.374 -0.324 0.692", "H -2.403 3.326 -0.109", "H 0.019 3.296 0.003", "H -1.116 2.663 -2.054", "H 3.231 2.062 -0.281", "H 3.660 0.509 -2.089", "H 2.102 2.334 -2.402", "H 0.619 0.497 2.786", "H 1.746 -0.507 2.546", "H -0.459 -3.554 -0.929", "H -0.166 -2.046 -1.148", "H 2.607 -1.985 0.884", "H 1.150 -1.460 0.740"], "the products' complex": ["O -2.817 -0.506 -1.891", "Ge -1.395 -0.055 -0.815", "Si -1.474 -1.160 1.308", "Si 0.557 0.608 -2.025", "Ge 2.429 0.496 1.690", "F -0.708 -2.071 -1.457", "O 1.542 -3.110 -0.677", "O -0.446 3.422 0.826", "O -2.093 1.677 -0.442", "H -2.634 -1.405 -2.209", "H -0.177 -1.802 1.628", "H -2.526 -2.210 1.254", "H -1.815 -0.218 2.409", "H 0.403 0.183 -3.441", "H 0.763 2.081 -1.998", "H 1.765 -0.042 -1.461", "H 2.641 0.656 3.206", "H 3.377 1.439 0.929", "H 2.713 -0.960 1.282", "H 0.681 -2.697 -0.964", "H 1.930 -2.461 -0.071", "H 0.283 2.877 1.157", "H -1.044 2.774 0.370", "H -2.927 1.635 0.051", "H 0.973 0.848 1.340"]}, "run_times": ["search by a learned potential (OrbMol-v2) plus a model of solvation (25 atoms): 557 s on 32 vCPUs (Intel Xeon).", "convergence of saddles, with the descents to their ends, by B3LYP-D4 in C-PCM water, in PySCF, 10 runs (25 atoms): 120 to 1,770 s each on 8 vCPUs (AMD EPYC, Intel Xeon).", "relaxation of the lowest candidates by B3LYP-D4 in C-PCM water, in PySCF, 4 runs (15 to 25 atoms): 137 to 598 s each on 8 vCPUs (AMD EPYC).", "vibrations by B3LYP-D4 in C-PCM water, in PySCF, 6 runs (15 to 25 atoms): 187 to 1,126 s each on 16 vCPUs (AMD EPYC, Intel Xeon).", "def2-TZVPD single points in PySCF, in four functionals in SMD water, and in ωB97M-V also in C-PCM and a vacuum, 13 runs (2 to 25 atoms): 11 to 1,027 s each on 4 vCPUs (AMD EPYC, Intel Xeon).", "search by a learned potential (OrbMol-v2) plus a model of solvation, 3 runs (10 to 15 atoms): 20 to 170 s each on 16 vCPUs (AMD EPYC, Intel Xeon).", "relaxation of the lowest candidates by B3LYP-D4 in C-PCM water, in PySCF, 4 runs (2 to 12 atoms): 12 to 149 s each on 4 vCPUs (AMD EPYC, Intel Xeon).", "vibrations by B3LYP-D4 in C-PCM water, in PySCF, 4 runs (2 to 12 atoms): 7 to 341 s each on 4 vCPUs (AMD EPYC, Intel Xeon).", "search by a learned potential (OrbMol-v2) plus a model of solvation, 2 runs (2 to 5 atoms): 11 to 15 s each on 4 vCPUs (AMD EPYC)."]}